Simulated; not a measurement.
{"formula": "Tl2MgF8", "space_group": "C2/m", "property": "relaxed structure and formation energy", "method": {"name": "r²SCAN", "program": "our DFT code", "known_error": "On oxides and halides in our tests, it missed measured formation enthalpies by 0.07 eV per atom and volumes by 1% on average. Its competing phases and elements may have used any of our builds. Put on one zero, their energies agreed within 0.13 meV per atom in nine of ten, but about one magnetic run in fifty ended in another state."}, "notes": ["A learned potential took the relaxation's first steps, and DFT finished it. No distortion of lower symmetry was looked for, except any that an order of spins or orbitals brings, so the crystal may be unstable against one.", "The values with spin–orbit coupling rest on a further run, with no atom moved. All the others leave it out. In our tests on six compounds, our DFT code and VASP differed by 0.01 eV per atom on average in the coupling's effect on the formation energy.", "The hull is built from a list of measured and predicted phases of these elements, in the same method. Most of those were relaxed by a learned potential and then loosely by DFT, which in a few left the potential's cell as it was.", "Without spin–orbit coupling, which lowers free atoms of Tl, Pb, Bi and Po, the cohesive energy is too high.", "A label such as F1 counts that element's sites, in the structure's order.", "The formation energy is relative to hcp Tl, hcp Mg and F₂ molecules.", "Our list of phases has no other structure of this formula, so none was compared.", "The gap of a halide in r²SCAN is typically 25 to 35% too narrow, by our tests."], "values": {"formation_energy_eV_per_atom": -2.488, "energy_above_hull_meV_per_atom": 16, "cohesive_energy_eV_per_atom": 3.66, "band_gap_eV": 2.89, "gap_is_direct": false, "least_direct_gap_eV": 2.9, "density_g_per_cm3": 6.77, "volume_Å3_per_atom": 13.05, "magnetic_order": "none", "formation_energy_with_spin_orbit_eV_per_atom": -2.463, "band_gap_with_spin_orbit_eV": 2.9, "least_direct_gap_with_spin_orbit_eV": 2.92, "dimensions_of_bonding": 3, "is_polar": false, "nearest_neighbours_Å": {"Mg–F": 1.92, "Tl–F": 2.08}, "neighbours": {"Tl": "8 F (7 at 2.08 to 2.35 and 1 at 2.85 Å)", "Mg": "6 F (2 at 1.92 and 4 at 2.01 Å) [MgF₆ octahedron, angles 82 to 98°]", "F1": "1 Mg at 1.92 Å and 1 Tl at 2.08 Å", "F2": "3 Tl (1 at 2.19, 1 at 2.25 and 1 at 2.85 Å, the nearest two 108° apart)", "F3": "1 Mg at 2.01 Å and 2 Tl at 2.23 and 2.35 Å"}, "shortest_distances_of_other_pairs_Å": {"Tl–Mg": 3.45, "Tl–Tl": 3.59}, "lowest_mixture_of_other_formulas": [{"formula": "TlF3", "space_group": "Pnma", "share_of_atoms": 0.727, "formation_energy_eV_per_atom": -2.006, "structure_is_from": "the Materials Project"}, {"formula": "MgF2", "space_group": "P4_2/mnm", "share_of_atoms": 0.273, "formation_energy_eV_per_atom": -3.835, "structure_is_from": "the Materials Project"}], "energy_above_that_mixture_meV_per_atom": 16}, "structure": {"cell": {"a": 9.101, "b": 6.9, "c": 4.789, "beta": 107.27}, "sites": [["Tl", "4i", 0.3245, 0, 0.5991], ["Mg", "2a", 0, 0, 0], ["F", "4i", 0.1355, 0, 0.7601], ["F", "4i", 0.4243, 0, 0.2217], ["F", "8j", 0.1431, 0.1915, 0.2608]], "relaxed_in": "r²SCAN", "before_relaxation": {"source": "a calculated one from the Alexandria database", "space_group": "C2/m", "cell": {"a": 9.162, "b": 7, "c": 4.987, "beta": 106.79}, "sites": [["Tl", "4i", 0.3221, 0, 0.5892], ["Mg", "2a", 0, 0, 0], ["F", "4i", 0.1412, 0, 0.7729], ["F", "4i", 0.4269, 0, 0.2301], ["F", "8j", 0.141, 0.1903, 0.2657]]}}, "notes_on_the_results": {"notes": ["Through its 8 F, Tl shares edges with 4 Tl and 1 Mg, and corners with 2 Tl and 3 Mg. Through its 6 F, Mg shares edges with 2 Tl, and corners with 6 Tl.", "The relaxed crystal is itself among the listed phases, one from Alexandria.", "No moments survive from a start with parallel spins.", "The band gap is indirect, from the zone-boundary point k = (1, 0, 0) to Γ. The least direct gap lies at Γ. Here k is in the reciprocal axes of the conventional cell."]}, "run_times": {"relaxation_and_ground_state": ["The learned potential PET-MAD, first guess at the structure, which DFT may not use (11 atoms): 13 s on 4 vCPUs (Intel Xeon).", "Our DFT code, r²SCAN single point, 3 runs (11 atoms): from 10 s (45 k-points) to 15 s (288 k-points) on 4 vCPUs, summing to 37 s.", "Our DFT code, r²SCAN relaxation (11 atoms, 60 k-points, 5 steps): 22 s on 4 vCPUs (Intel Xeon).", "Our DFT code, r²SCAN single point with band energies (11 atoms, 64 k-points, bands at 132 k-points): 5 s on 16 vCPUs (AMD EPYC).", "Our DFT code, r²SCAN single point with band energies (11 atoms, 64 k-points, bands at 18 k-points): 12 s on 4 vCPUs (Intel Xeon).", "Our DFT code, r²SCAN+SOC single point with band energies (11 atoms, 45 k-points, bands at 11 k-points): 5 s on 16 vCPUs (AMD EPYC).", "Together these used 8.3 vCPU-minutes."]}}